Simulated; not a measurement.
{"formula": "PI3", "space_group": "P6_3", "property": "Bader charges", "method": {"name": "r²SCAN+rVV10, with Bader's analysis of the density", "program": "our DFT code", "known_error": "In our tests on over 100 crystals, our DFT code's and VASP's mean charges of an element differed by 0.01 e in the median, and by about 0.3 e at most, in perchlorates, where our DFT code's match a calculation with all the electrons."}, "notes": ["A Bader charge is not an oxidation state: in a salt it's usually smaller, and in an alloy it also counts how the atoms share the space.", "Our own script averages the atoms' charges, and gives any maximum of the density on a bond between two like atoms of a non-metal or metalloid to those atoms.", "The values leave out spin–orbit coupling.", "The remaining notes are on the crystal's structure and ground state.", "A real form can lie above another if it is made at high pressure or temperature. DFT can also misrank two forms, as r²SCAN puts rutile above anatase, and hcp Co above bcc.", "In a crystal of molecules, the gap in r²SCAN+rVV10 was typically 35 to 45% narrower than by G₀W₀ in our tests.", "With spin–orbit coupling a gap in r²SCAN+rVV10 is usually too narrow, so it needn't be nearer the real one than the gap without."], "structure": {"cell": {"a": 7.066, "c": 7.301}, "sites": [["P", "2b", "1/3", "2/3", 0], ["I", "6c", 0.025, 0.3398, 0.8561]], "relaxed_in": "r²SCAN+rVV10", "starting_structure": "a calculated one from the Materials Project"}, "values": {"mean_charges_e": {"P": 0.34, "I": -0.11}, "mean_basin_volumes_Å3": {"P": 20.6, "I": 45.7}}, "ground_state": {"method": "r²SCAN+rVV10", "program": "our DFT code", "energy_above_hull_meV_per_atom": 12, "magnetic_order": "none"}, "notes_on_the_results": {"notes": ["The remaining notes are on the crystal's structure and ground state.", "Another structure of this formula, one built by analogy with a form of AsI₃, in space group R-3, lies 11 meV per atom below the crystal."]}, "run_times": {"this_property": ["Our DFT code, r²SCAN+rVV10 single point with Bader charges (8 atoms, 135 k-points): 25 s on 4 vCPUs (AMD EPYC)."]}}